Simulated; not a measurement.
{"formula": "ErHg", "space_group": "Pm-3m", "property": "plasma frequency and Fermi velocity", "method": {"name": "r²SCAN", "program": "Our DFT code and BoltzTraP2 26.3.1", "known_error": "In our tests on 28 metals, its plasma frequencies missed the measured ones by 13% in the median and were mostly too high, most of all in the magnets Fe and FeSn, at 1.7 and 2.6 times the measured."}, "notes": ["BoltzTraP2 interpolated the bands from 168 irreducible k-points. The sums over the Fermi surface are at 300 K, without spin–orbit coupling. The plasma frequency is Drude's, unscreened. All electrons are taken to have one mean free path λ, which isn't calculated. Correlations that make electrons heavier are left out.", "The remaining notes are on the crystal's structure and ground state.", "Er is calculated as trivalent, with its 4f electrons held in the core, so their moment and levels are left out. Its PAW file is pslibrary's, regenerated with an added f projector that was set by agreement with VASP.", "The ground state's values with spin–orbit coupling are our DFT code's without it, plus the changes that VASP finds in r²SCAN, since our DFT code can't add it with our PAW files that hold 4f electrons in the core."], "values": {"plasma_frequency_eV": 5.11, "rms_fermi_velocity_1e5_m_per_s": 6.35, "resistivity_times_mean_free_path_1e-16_ohm_m2": 12.4}, "structure": {"cell": {"a": 3.655}, "sites": [["Er", "1a", 0, 0, 0], ["Hg", "1b", 0.5, 0.5, 0.5]], "relaxed_in": "r²SCAN", "starting_structure": "a measured one from the Crystallography Open Database"}, "ground_state": {"method": "r²SCAN", "program": "our DFT code", "energy_above_hull_meV_per_atom": 0, "magnetic_order_without_4f_moments": "none"}, "run_times": {"this_property": ["Our DFT code, r²SCAN single point with band energies, 3 runs (2 atoms, 11×11×11 k-mesh): from 4 s (bands at 70 k-points) to 8 s (bands at 320 k-points) on 4 vCPUs (AMD EPYC), summing to 18 s.", "BoltzTraP2, band interpolation and Boltzmann transport, 2 runs (2 atoms, 3 bands): 7 s (168 irreducible k-points) and 8 s (70 irreducible k-points) on 4 vCPUs (AMD EPYC).", "Together these used 2.2 vCPU-minutes."]}}